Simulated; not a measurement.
{"formula": "AuInGa3", "space_group": "P2_1/m", "property": "Mössbauer parameters", "of": {"nucleus": "197Au"}, "method": {"name": "r²SCAN", "program": "dft", "known_error": "Those of linear gold(I) were 11 to 38% too small, and those of square-planar gold(III) up to 1.9 mm/s off, most of all where the measured one is near zero."}, "notes": ["Spin–orbit coupling is left out, which can move the gradients at and beside Au and In. In our tests it moved some heavy elements' by next to nothing, and Bi's in Bi₂Se₃ by over half.", "The line was fitted to shifts from −1.47 to +2.45 mm/s, so one outside that range may be further off."], "structure": {"cell": {"a": 6.848, "b": 4.411, "c": 6.745, "beta": 90.33}, "sites": [["Au", "2e", 0.2479, 0.25, 0.1158], ["In", "2e", 0.6254, 0.25, 0.3878], ["Ga", "2e", 0.1128, 0.25, 0.4796], ["Ga", "2e", 0.5315, 0.25, 0.8524], ["Ga", "2e", 0.9659, 0.25, 0.8488]], "relaxed_in": "r²SCAN", "starting_structure": "a calculated one from the Alexandria database"}, "values": {"sites": {"Au": {"isomer_shift_mm_per_s": null, "quadrupole_splitting_mm_per_s": 0.84, "Vzz_1e21_V_per_m2": 7.94, "asymmetry": 0.07, "Vzz_axis": "towards a neighbouring Ga"}}}, "ground_state": {"method": "r²SCAN", "program": "dft", "energy_above_hull_meV_per_atom": 114, "magnetic_order": "none"}, "notes_on_the_results": {"notes": ["The parameters are for atoms at rest. Velocities are for the γ ray of 77.3 keV. The splitting has the sign of eQVzz, for the ground level's tabulated quadrupole moment Q of +547 mb (Stone, IAEA, INDC(NDS)-0833, 2021).", "At Au the isomer shift comes out as +3.96 mm/s.", "By Löwdin's projections in the DFT code, Au's d orbitals hold 9.53 electrons, and dxy + dx²−y² − (dxz + dyz)/2 − dz² is −0.03, with z along the axis of Vzz. These counts move charge from anions to cations, so they compare only between sites with like neighbours, and to about 0.03 electron. A positive imbalance makes Vzz more positive, but uneven p orbitals, which aren't counted, often outweigh it.", "The isomer shift is against a source in Pt, from the density at the nucleus by a straight line that is fitted to the measured shifts of 12 sites. It misses those by nearly a fifth of their range, so the shift isn't given as a value."]}, "run_times": {"this_property": ["r²SCAN single point with electric field gradients (10 atoms, 1,872 k-points): 29 s on 16 vCPUs (Intel Xeon).", "r²SCAN single point with electric field gradients on a coarser k-mesh as a check (10 atoms, 924 k-points): 2.2 min on 4 vCPUs (Intel Xeon).", "r²SCAN single point (10 atoms, 400 k-points): 18 s on 16 vCPUs (AMD EPYC).", "Together these used 21 vCPU-minutes."]}}